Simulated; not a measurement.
{"formula": "NdTe2Se", "space_group": "Cmcm", "property": "optical response and colour of a metal", "method": {"name": "r²SCAN+rVV10", "program": "our DFT code", "known_error": "In our tests on 21 metals, its reflectance near 633 nm missed the measured one by 4 percentage points in the median, but by 19 to 28 in copper, TiN and AuAl₂, and in an earlier test by 38 in VN."}, "notes": ["The spectrum is that of independent particles, without local fields or spin–orbit coupling. The free electrons' damping isn't calculated, but taken as 0.1 eV. The transitions between bands are smeared by 0.1 eV, and their lifetimes, which would smooth peaks and dips, are left out.", "The lowest plasmon is taken as the first energy at which ε₁ rises through zero with an ε₂ under 2, or under 5 if that zero is sharp. The strongest peak of energy loss can lie far higher.", "The remaining notes are on the crystal's structure and ground state.", "Nd is calculated as trivalent, with its 4f electrons held in the core, so their moment and levels are left out. Its PAW file is pslibrary's, regenerated with an added f projector that was set by agreement with VASP.", "The ground state's values with spin–orbit coupling are our DFT code's without it, plus the changes that VASP finds in r²SCAN, since our DFT code can't add it with our PAW files that hold 4f electrons in the core."], "caution": "The crystal's structure or ground state is in some doubt; see the notes after the results.", "structure": {"cell": {"a": 4.235, "b": 25.397, "c": 4.321}, "sites": [["Nd", "4c", 0, 0.1777, 0.25], ["Te", "4c", 0, 0.5738, 0.25], ["Te", "4c", 0, 0.9261, 0.25], ["Se", "4c", 0, 0.2953, 0.25]], "relaxed_in": "r²SCAN+rVV10", "starting_structure": "a calculated one from the Materials Project"}, "values": {"unscreened_plasma_energy_of_free_electrons_eV": 6.43, "least_unscreened_plasma_energy_over_polarisations_eV": 0.37, "polarisation_of_plasmon_and_onset": "along c", "lowest_plasmon_eV": 2.93, "interband_onset_eV": null, "width_of_clear_window_above_plasmon_eV": 0.0, "reflectance_percent": {"450 nm": 39, "550 nm": 55, "633 nm": 68, "650 nm": 68}, "permittivity_at_633_nm": {"ε1": -3.7, "ε2": 2.2}, "dip_in_reflectance": {"wavelength_nm": 410, "reflectance_percent": 24}, "interband_ε2": {"0.5 eV": 14, "0.75 eV": 19, "1 eV": 8.5, "1.25 eV": 4.2, "1.5 eV": 2.7, "2 eV": 1.7, "3 eV": 3.2, "5 eV": 10}, "plasmonic_quality_−ε1/ε2_at_633_nm": 1.7, "colour_CIELAB": {"L*": 79, "a*": 10, "b*": 20, "C*": 22}, "sunlight_absorbed_by_an_opaque_piece_percent": 40, "daylight_through_a_10_nm_film_percent": 55, "width_of_hyperbolic_range_eV": 2.03, "absorption_of_a_small_sphere_in_water_um2_per_um3": {"400 to 700 nm": 29, "700 to 1350 nm": 1.2}, "mean_interband_ε2_from_800_to_2500_nm": 9.6}, "ground_state": {"method": "r²SCAN+rVV10", "program": "our DFT code", "energy_above_hull_meV_per_atom": 5, "magnetic_order_without_4f_moments": "none"}, "notes_on_the_results": {"notes": ["A reflectance is a flat surface's at normal incidence, and the colour is that of its mirror reflection in daylight. They and ε are means over polarisations. The film is free-standing, and the sunlight is AM1.5G. The sphere is far smaller than the wavelength, and a value for a range is a mean over photon energy. The dip is the lowest clear local minimum from 390 to 750 nm, and its place is only rough.", "The crystal is so anisotropic that the film is calculated from the whole tensor of ε, and not from its mean. The film's value is the daylight that passes through flat grains which are much wider than the wavelength, averaged over all their orientations, for unpolarised light that falls face on. A single crystal 10 nm thick would pass 44 to 65%, depending on its orientation. A film whose grains are far smaller than its thickness would pass 54%, by Bruggeman's effective medium. We haven't tested either model of the grains against a measured film, and grains of a size between them can give a value outside both.", "The free electrons' plasma energy is 6.43 eV (7.7 along a, 0.4 along b and 8.0 along c). The plasmon is given for light polarised along c, where the crystal conducts best. With the transitions between bands, the lowest plasmon lies at 2.93 eV, where that polarisation's ε₁ rises through zero and ε₂, with the free electrons' part, is 3.6. With such a loss a zero counts only if its width is under a fifth of its energy, and this one's width is 0.55 eV. By axis, the lowest plasmons are: 2.94 eV along a, none under 8 eV along b and 2.93 eV along c.", "Up to 8 eV, the mean ε₂ of the transitions between bands has local peaks of 19 at 0.7 eV and 12 at 4.6 eV. For light polarised along c, the ε₂ of the transitions between bands is already over 1 at 0.3 eV, the lowest energy that is looked at, so no onset is given. It is over 1 at the plasmon, so no clear window, in which it would stay under 1, opens there.", "At 633 nm, by axis, ε is −11 + 2.8i along a, 11 + 0.89i along b and −11 + 2.8i along c. Depending on the polarisation, it reflects 87% along a, 29% along b and 88% along c, a contrast of 59 points.", "Between 0.5 and 5 eV, a small sphere of it in water absorbs with its most prominent peak at 2.28 eV, where its cross-section for each volume is 56 μm² per μm³ and ε is −4.4 + 2.7i for the polarisation that absorbs most. The sphere's plasmon needs ε₁ near −3.5 and a small ε₂.", "From 0.3 eV, the lowest energy that is looked at, to 2.33 eV the crystal is hyperbolic: ε₁ is negative for one polarisation and positive for another, and in both larger in size than ε₂. The loss matters least at 1.56 eV, where ε is −22 + 5.4i along a, 9.3 + 0.63i along b and −23 + 4.7i along c. Its upper end is set by the negative ε₁, and just beyond it ε is −3.2 + 3.2i along c.", "Local fields would change ε most for light polarised perpendicular to its layers. The 4f electrons of Nd are held in the core, so every transition from or to them is missing.", "The remaining notes are on the crystal's structure and ground state.", "The crystal lies 5 meV per atom above another structure of this formula, one from the Materials Project in space group Cmcm too, with much the same sites.", "The lower structure of this formula is probably the crystal itself, calculated on other k-points, so the energy above the hull may be only their error."]}, "run_times": {"this_property": ["Our DFT code, r²SCAN+rVV10 single point with independent-particle optics (8 atoms, 240 k-points, 74 empty bands): 36 min on 4 vCPUs (AMD EPYC)."]}}